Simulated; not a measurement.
{"formula": "ScCrCl6", "space_group": "C2", "property": "Bader charges", "method": {"name": "r²SCAN+U+rVV10 (U = 1 eV on Cr), with Bader's analysis of the density", "program": "our DFT code", "known_error": "In our tests on over 100 crystals, our DFT code's and VASP's mean charges of an element differed by 0.01 e in the median, and by about 0.3 e at most, in perchlorates, where our DFT code's match a calculation with all the electrons."}, "notes": ["A Bader charge is not an oxidation state: in a salt it's usually smaller, and in an alloy it also counts how the atoms share the space.", "Our own script averages the atoms' charges, and gives any maximum of the density on a bond between two like atoms of a non-metal or metalloid to those atoms.", "The remaining notes are on the crystal's structure and ground state.", "In our tests on five chlorides and bromides, the gap in r²SCAN with a U was up to 1.5 eV too narrow.", "r²SCAN+U+rVV10 can choose the wrong magnetic order, or give one to a crystal that really has none."], "caution": "The crystal's structure or ground state is in some doubt; see the notes after the results.", "values": {"mean_charges_e": {"Sc": 2.01, "Cr": 1.66, "Cl": -0.61}, "mean_basin_volumes_Å3": {"Sc": 9.5, "Cr": 9.1, "Cl": 28.8}}, "structure": {"cell": {"a": 6.162, "b": 10.659, "c": 6.172, "beta": 109.11}, "sites": [["Sc", "2a", 0, 0, 0], ["Cr", "2a", 0, 0.3329, 0], ["Cl", "4c", 0.2224, 0.1741, 0.2378], ["Cl", "4c", 0.2357, 0.3387, 0.7668], ["Cl", "4c", 0.2416, 0.486, 0.2353]], "relaxed_in": "r²SCAN+U+rVV10 (U = 1 eV on Cr)", "starting_structure": "a calculated one from the Open Quantum Materials Database"}, "ground_state": {"method": "r²SCAN+U+rVV10", "program": "our DFT code", "energy_above_hull_meV_per_atom": 9, "magnetic_order": "ferromagnetic", "kind_of_order_is_decided_in_this_method": false}, "notes_on_the_results": {"notes": ["The remaining notes are on the crystal's structure and ground state.", "The magnetic order is undecided, since the lowest states are too close to rank with confidence.", "The gap depends on the order: in r²SCAN+U+rVV10 and on the same k-points, another state, with opposed spins and no net moment, has a gap that is 0.18 eV wider."]}, "run_times": {"this_property": ["Our DFT code, r²SCAN+U+rVV10 single point with Bader charges (8 atoms, 6×6×6 k-mesh, spin-polarised): 16 s on 16 vCPUs (AMD EPYC)."]}}